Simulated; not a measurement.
{"formula": "TaTeS", "space_group": "P2_1/m", "property": "electric field gradients and quadrupole couplings", "method": {"name": "r²SCAN+rVV10", "program": "dft", "known_error": "In our tests on 74 crystals, 83 quadrupole couplings of various elements lay typically 10% from the measured ones, and within 25% four times in five, though small ones can be far off."}, "notes": ["The gradients are for atoms at rest. Vzz is the tensor's principal value of largest size. A coupling is the size of eQVzz/h, for the isotope's tabulated quadrupole moment Q (Stone, IAEA, INDC(NDS)-0833, 2021).", "Spin–orbit coupling is left out, which can move the gradients at and beside Ta and Te. In our tests it moved some heavy elements' by next to nothing, and Bi's in Bi₂Se₃ by over half."], "caution": "Some of these results are doubtful; see the notes after them.", "structure": {"cell": {"a": 6.497, "b": 3.454, "c": 6.242, "beta": 90.78}, "sites": [["Ta", "2e", 0.1878, 0.25, 0.0138], ["Te", "2e", 0.5737, 0.25, 0.2515], ["S", "2e", 0.9127, 0.25, 0.7391]], "relaxed_in": "r²SCAN+rVV10", "starting_structure": "a calculated one from the Alexandria database"}, "values": {"sites": {"Ta": {"Vzz_1e21_V_per_m2": -6.57, "asymmetry": 0.27, "isotope": "181Ta", "quadrupole_coupling_size_MHz": 503, "highest_NQR_line_MHz": 107}, "Te": {"Vzz_1e21_V_per_m2": 28.7, "asymmetry": 0.44}, "S": {"Vzz_1e21_V_per_m2": 1.39, "asymmetry": 0.12, "Vzz_axis": "towards a neighbouring Ta", "isotope": "33S", "quadrupole_coupling_size_MHz": 2.33, "highest_NQR_line_MHz": 1.17}}}, "ground_state": {"method": "r²SCAN+rVV10", "program": "dft", "energy_above_hull_meV_per_atom": 59, "magnetic_order": "none"}, "notes_on_the_results": {"notes": ["By Löwdin's projections, S's p orbital along the axis of Vzz holds 1.47 electrons, and the two across it 1.48 each on average. These counts move charge from anions to cations, so they compare only between sites with like neighbours, and to about 0.03 electron. In our tests an imbalance of under 0.2 electron followed the gradient poorly.", "At Ta and Te, a coarser mesh of k-points may change the gradient by up to a quarter, or by 0.04 × 10²¹ V/m² where it is small."]}, "run_times": {"this_property": ["r²SCAN+rVV10 single point with electric field gradients, 2 runs (6 atoms): 13 s (1,274 k-points) and 22 s (2,754 k-points) on 16 vCPUs (AMD EPYC).", "r²SCAN+rVV10 single point (6 atoms, 660 k-points): 11 s on 16 vCPUs (AMD EPYC).", "Together these used 12 vCPU-minutes."]}}